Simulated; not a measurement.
{"formula": "Ti3AtCl7", "space_group": "P1", "property": "Bader charges", "method": {"name": "r²SCAN+U+rVV10 (U = 1.4 eV on Ti), with Bader's analysis of the density", "program": "our DFT code", "known_error": "In our tests on over 100 crystals, our DFT code's and VASP's mean charges of an element differed by 0.01 e in the median, and by about 0.3 e at most, in perchlorates, where our DFT code's match a calculation with all the electrons."}, "notes": ["Sites are numbered by element in the order of the structure's list, and are given only where an element's atoms differ by 0.05 e or more.", "A Bader charge is not an oxidation state: in a salt it's usually smaller, and in an alloy it also counts how the atoms share the space.", "Our own script averages the atoms' charges, and gives any maximum of the density on a bond between two like atoms of a non-metal or metalloid to those atoms.", "The values leave out spin–orbit coupling.", "The remaining notes are on the crystal's structure and ground state.", "Nearly all the compounds of At from which the hull is built are copies of like elements' compounds, so a missing competing phase is likelier than usual.", "Spin–orbit coupling, left out unless a result names it, is strong in At. In our r²SCAN tests it raised four astatides' formation energies by 0.2 eV per At atom, lowered KAtF₄'s by as much, and narrowed the astatides' gaps by up to 0.9 eV.", "In our tests on five chlorides and bromides, the gap in r²SCAN with a U was up to 1.5 eV too narrow.", "r²SCAN+U+rVV10 can choose the wrong magnetic order, or give one to a crystal that really has none.", "With a U, an order of the d orbitals can distort a crystal far more than it really does."], "values": {"mean_charges_e": {"Ti": 1.75, "At": -0.42, "Cl": -0.69}, "charges_of_unlike_sites_e": {"Ti1": 1.84, "Ti2": 1.79, "Ti3": 1.62}, "mean_basin_volumes_Å3": {"Ti": 10.5, "At": 42.6, "Cl": 30.5}}, "structure": {"cell": {"a": 6.405, "b": 7.191, "c": 7.269, "alpha": 61.33, "beta": 89.24, "gamma": 89.58}, "sites": [["Ti", "1a", 0, 0, 0], ["Ti", "1a", 0.0018, 0.5062, 0.484], ["Ti", "1a", 0.0064, 0.0193, 0.4906], ["At", "1a", 0.6881, 0.1772, 0.6697], ["Cl", "1a", 0.1986, 0.3324, 0.8147], ["Cl", "1a", 0.2101, 0.8543, 0.824], ["Cl", "1a", 0.2226, 0.3437, 0.3313], ["Cl", "1a", 0.2332, 0.8406, 0.3187], ["Cl", "1a", 0.7917, 0.6772, 0.166], ["Cl", "1a", 0.7952, 0.1586, 0.1674], ["Cl", "1a", 0.799, 0.6891, 0.6323]], "relaxed_in": "r²SCAN+U+rVV10 (U = 1.4 eV on Ti)", "starting_structure": "a guess, made by putting other elements into another crystal's structure, with its cell estimated from like compounds, by learned potentials and a fit to DFT's volumes"}, "ground_state": {"method": "r²SCAN+U+rVV10", "program": "our DFT code", "energy_above_hull_meV_per_atom": 8, "magnetic_order": "antiferromagnetic", "kind_of_order_is_decided_in_this_method": null}, "notes_on_the_results": {"notes": ["The basins leave out 2% of the cell, where the density is under 0.001 electrons per bohr³.", "The remaining notes are on the crystal's structure and ground state.", "The crystal's relaxation began in space group P3m1 with 11 atoms in the primitive cell, and didn't keep that symmetry."]}, "run_times": {"this_property": ["Our DFT code, r²SCAN+U+rVV10 single point with Bader charges (22 atoms, 72 k-points, spin-polarised): 3.2 min on 16 vCPUs (Intel Xeon)."]}}